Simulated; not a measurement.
{"formula": "Ba2Ir2As2N", "space_group": "P-1", "property": "Bader charges", "method": {"name": "r²SCAN, with Bader's analysis of the density", "program": "our DFT code", "known_error": "In our tests on over 100 crystals, our DFT code's and VASP's mean charges of an element differed by 0.01 e in the median, and by about 0.3 e at most, in perchlorates, where our DFT code's match a calculation with all the electrons."}, "notes": ["A Bader charge is not an oxidation state: in a salt it's usually smaller, and in an alloy it also counts how the atoms share the space.", "Our own script averages the atoms' charges, and gives any maximum of the density on a bond between two like atoms of a non-metal or metalloid to those atoms.", "Electrons between the atoms, as in an electride, count as an atom's unless the density has a maximum there.", "The values leave out spin–orbit coupling."], "structure": {"cell": {"a": 4.2, "b": 6.381, "c": 6.664, "alpha": 101.56, "beta": 107.45, "gamma": 104.16}, "sites": [["Ba", "2i", 0.2598, 0.8079, 0.677], ["Ir", "2i", 0.0463, 0.2744, 0.9327], ["As", "2i", 0.4756, 0.6236, 0.2287], ["N", "1a", 0, 0, 0]], "relaxed_in": "r²SCAN", "starting_structure": "a calculated one from the Alexandria database"}, "values": {"mean_charges_e": {"Ba": 1.3, "Ir": -0.28, "As": -0.44, "N": -1.15}, "mean_basin_volumes_Å3": {"Ba": 26.2, "Ir": 22.4, "As": 24.1, "N": 12.4}}, "ground_state": {"method": "r²SCAN", "program": "our DFT code", "energy_above_hull_meV_per_atom": 74, "magnetic_order": "none"}, "run_times": {"this_property": ["Our DFT code, r²SCAN single point with Bader charges (7 atoms, 640 k-points): 22 s on 16 vCPUs (AMD EPYC)."]}}